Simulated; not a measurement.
{"formula": "SiS2", "space_group": "P2_1/c", "property": "point defect", "of": {"defect": "P on Si's site"}, "method": {"name": "r²SCAN+rVV10 supercell at one k-point, searched from several starting structures in PBEsol, corrected for its size, and set against HSE06's band edges", "program": "VASP 6.6.1, with our DFT code for the band edges and the permittivity, and pydefect 0.10.1 for the correction", "known_error": "Twenty donors' levels were 0.15 eV from measured ones on average, but the seven deeper than 0.1 eV were 0.4 off and the worst 1.4; formation energies were 0.5 eV off for Schottky and Frenkel pairs, nearly all in halides, and a like calculation of neutral oxygen vacancies was 0.8 eV off."}, "notes": ["Charges from +1 to −1 were calculated, in a supercell of 48 atoms whose images lie 10.8 Å apart. There, at one mean-value k-point, away from Γ, VASP relaxed nine defect structures with PBEsol, and then, with r²SCAN+rVV10, the best at each charge that the defect held. A relaxation stops, often at its first step in the second functional, once it is predicted to gain under 4 meV more in the first or 8 meV in the second, and that gain is counted. One that runs out of steps may have up to 50 meV left. The size correction (after Kumagai and Oba) uses a static permittivity of 4.1 to 6.7 by axis.", "The remaining notes are on the crystal's structure and ground state.", "The gap in r²SCAN+rVV10 is typically 20 to 30% too narrow, by our tests."], "caution": "Some of these results are doubtful; see the notes after them.", "values": {"host_band_gap_eV": 4.08, "stable_charges": [1, 0, -1], "transition_levels": [{"charges": "+1/0", "above_valence_band_eV": 2.42, "below_conduction_band_eV": 1.66}, {"charges": "0/-1", "above_valence_band_eV": 2.6, "below_conduction_band_eV": 1.48}], "formation_energy_with_fermi_level_at_valence_band_top_eV": {"+1": -1.35, "0": 1.08, "-1": 3.68}, "formation_energy_with_fermi_level_in_mid_gap_eV": 0.69, "growth_for_these_energies": {"favours_the_defect": "most", "chemical_potentials_from_elements_at_0_K_eV": {"P": -0.33, "Si": -1.94}, "in_equilibrium_with": ["solid P₄S₇ from the Materials Project", "solid P₄S₉ from the Materials Project"]}, "unpaired_electrons": {"+1": 0, "0": 1, "-1": 0}, "capture_of_a_carrier": {"charge_before": 0, "captures": "hole", "zero_phonon_line_eV": 2.42, "relaxation_energy_eV": 1.17, "mean_phonon_energy_meV": 31, "huang_rhys_factor": 37.2, "classical_barrier_to_nonradiative_capture_eV": 0.34, "emission_peak_if_radiative_eV": 1.25, "emission_width_at_300_K_eV": 0.61}}, "structure": {"cell": {"a": 6.192, "b": 7.814, "c": 5.843, "beta": 103.78}, "sites": [["Si", "4e", 0.1223, 0.1352, 0.1171], ["S", "4e", 0.2286, 0.6065, 0.5115], ["S", "4e", 0.2521, 0.1412, 0.4903]], "relaxed_in": "r²SCAN+rVV10", "starting_structure": "a calculated one from the Materials Project"}, "ground_state": {"method": "r²SCAN+rVV10", "program": "our DFT code", "energy_above_hull_meV_per_atom": 0, "magnetic_order": "none"}, "notes_on_the_results": {"notes": ["Aligned by the mean electrostatic potential, HSE06's valence-band top lies 0.45 eV below r²SCAN+rVV10's, and its conduction-band bottom 0.25 eV above r²SCAN+rVV10's, whose gap is 3.38 eV with the supercell's settings. Unless it is said below, a deep level stays put while those edges move, so its depth changes by that edge's shift.", "At a charge of +1, it has 4 S at 2.06 Å, where Si had 4 S at 2.14 Å. At a charge of 0, with one unpaired electron and 85% of the atoms' spin on two S and one P, it has 4 S at 2.10 to 2.30 Å, where Si had 4 S at 2.14 Å, and lies 0.3 Å off the site. At a charge of −1, it has 3 S at 2.14 to 2.28 Å, where Si had 4 S at 2.14 Å (of which 1 S is now 2.64 Å away), and lies 0.5 Å off the site.", "At a charge of 0 the defect can capture a hole from the valence-band top, which frees 2.42 eV. The atoms then move, by 4.8 amu^½ Å in mass-weighted distance, and give 1.17 eV to phonons, so the emission peaks at 1.25 eV. Of that relaxation, 0.10 eV is the correction for the cell's size, mostly for the ions' polarisation beyond it. The motion and its forces are only those within the cell. By the forces that set off that motion, the phonons' mean energy is 31 meV, and so the Huang–Rhys factor is 37. That makes the band 0.45 eV wide at half its height in the cold, and 0.61 eV at 300 K. The two states' parabolas cross 0.34 eV up, which is the classical barrier to capture without light. Any error in HSE06's gap passes into these energies. Stiff modes rule the phonons' mean energy, so the Huang–Rhys factor is a lower bound. In our tests in GaN, this method's emission peaks were 0.15 to 0.9 eV too low.", "With the Fermi level less than 1.35 eV above the valence-band top, or less than 0.40 eV below the conduction-band bottom, its energy is below zero, so it would form until it had pushed the Fermi level back.", "The charge 0 is stable by only 0.09 eV, which is within this method's error, so it may not be stable at all. Only the nearest neighbours are listed, so longer bonds may be left out. HSE06 often makes so wide a gap too narrow, by a few tenths of an eV or, in the widest, by over 2 eV, so levels may lie further from one edge or both than is given, and one just inside the true gap may be missed. The edges' error also passes into the formation energies of charged states, and of those with a shallow or localised carrier."]}, "run_times": {"this_property": ["Our DFT code, r²SCAN single point, 2 runs (12 atoms): 7 s (36 k-points) and 8 s (150 k-points) on 4 vCPUs.", "Our DFT code, r²SCAN single point with band energies, 3 runs (12 atoms): from 8 s (36 k-points, bands at 20 k-points) to 20 s (36 k-points, bands at 109 k-points) on 4 vCPUs (Intel Xeon), summing to 38 s.", "Our DFT code, HSE06 single point with band energies (12 atoms, 20 k-points, bands at 5 k-points): 48 s on 16 vCPUs (AMD EPYC).", "Our DFT code, r²SCAN DFPT Γ-point phonons, permittivity and Born charges with their ground state (12 atoms, 36 k-points, further k-points of its own for the field's response): 50 s on 4 vCPUs (Intel Xeon 6975P-C).", "pydefect, finite-size charge corrections, 10 runs: 2 to 3 s each on 4 vCPUs, summing to 22 s.", "Its runs, timed or not, include those on the perfect crystal, and any on an element, but not those behind its hull of competing phases."]}}